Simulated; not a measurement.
{"formula": "PtIn3Ga3Ge2", "space_group": "P-62m", "property": "relaxed structure and formation energy", "method": {"name": "r²SCAN", "program": "dft", "known_error": "On alloys and other crystals with few anions or none in our tests, it missed measured formation enthalpies by 0.05 eV per atom and volumes by 1.5% on average. Its competing phases and elements may have used any of our builds. Put on one zero, their energies agreed within 0.13 meV per atom in nine of ten, but about one magnetic run in fifty ended in another state."}, "notes": ["A learned potential took the relaxation's first steps, and DFT finished it. No distortion of lower symmetry was looked for, except any that an order of spins or orbitals brings, so the crystal may be unstable against one.", "The values with spin–orbit coupling rest on a further run, with no atom moved. All the others leave it out.", "The hull is built from a list of measured and predicted phases of these elements, in the same method. Most of those were relaxed by a learned potential and then loosely by DFT, which in a few left the potential's cell as it was.", "In our tests the cohesive energies of 22 transition metals missed by 0.4 eV per atom on average, and a compound carries its elements' errors in proportion.", "The states at the Fermi level are averaged over about 0.1 eV.", "Our list of phases has no other structure of this formula, so none was compared."], "structure": {"cell": {"a": 7.117, "c": 4.09}, "sites": [["Pt", "1a", 0, 0, 0], ["In", "3f", 0.3917, 0, 0], ["Ga", "3g", 0.7562, 0, 0.5], ["Ge", "2d", "1/3", "2/3", 0.5]], "relaxed_in": "r²SCAN", "before_relaxation": {"source": "a calculated one from the Alexandria database", "space_group": "P-62m", "cell": {"a": 7.168, "c": 4.179}, "sites": [["Pt", "1a", 0, 0, 0], ["In", "3f", 0.3953, 0, 0], ["Ga", "3g", 0.7599, 0, 0.5], ["Ge", "2d", "1/3", "2/3", 0.5]]}}, "values": {"formation_energy_eV_per_atom": -0.091, "energy_above_hull_meV_per_atom": 123, "cohesive_energy_eV_per_atom": 3.33, "band_gap_eV": 0.0, "states_at_fermi_level_per_eV_per_atom": 0.39, "unenhanced_sommerfeld_coefficient_mJ_per_K2_per_mol_of_atoms": 0.92, "density_g_per_cm3": 8.27, "volume_Å3_per_atom": 19.94, "magnetic_order": "none", "formation_energy_with_spin_orbit_eV_per_atom": -0.085, "band_gap_with_spin_orbit_eV": 0.0, "states_at_fermi_level_with_spin_orbit_per_eV_per_atom": 0.39, "dimensions_of_bonding": 3, "is_polar": false, "nearest_neighbours_Å": {"Pt–Ga": 2.68, "Ga–Ge": 2.75, "Pt–In": 2.79}, "neighbours": {"Pt": "6 Ga at 2.68 Å and 3 In at 2.79 Å", "In": "1 Pt at 2.79 Å, 4 Ge at 3.00 Å and 6 Ga (4 at 3.18 and 2 at 3.30 Å)", "Ga": "2 Pt at 2.68 Å, 2 Ge at 2.75 Å, 2 Ga at 3.01 Å and 6 In (4 at 3.18 and 2 at 3.30 Å)", "Ge": "3 Ga at 2.75 Å and 6 In at 3.00 Å"}, "shortest_distances_of_other_pairs_Å": {"In–In": 3.8}, "lowest_mixture_of_other_formulas": [{"formula": "PtGa5", "space_group": "P2_1/m", "share_of_atoms": 0.333, "formation_energy_eV_per_atom": -0.323, "structure_is_from": "the Materials Project"}, {"formula": "PtIn4Ga", "space_group": "I4_1/amd", "share_of_atoms": 0.333, "formation_energy_eV_per_atom": -0.32, "structure_is_by_analogy": true}, {"formula": "Ge", "share_of_atoms": 0.222}, {"formula": "In", "share_of_atoms": 0.111}], "energy_above_that_mixture_meV_per_atom": 123}, "notes_on_the_results": {"notes": ["The formation energy is relative to fcc Pt, tetragonal In, α-Ga and diamond Ge.", "No lower state came from starting with parallel or opposed spins."]}, "run_times": {"relaxation_and_ground_state": ["The learned potential PET-MAD, first guess at the structure, which DFT may not use (9 atoms): 12 s on 4 vCPUs (AMD EPYC).", "r²SCAN single point, 11 runs: from 7 s (9 atoms, 225 k-points, light settings) to 86 s (18 atoms, 5×5×5 k-mesh, spin-polarised, light settings) on 4 vCPUs, summing to 5.8 min.", "r²SCAN single point, 2 runs (18 atoms, spin-polarised, light settings): 16 s (162 k-points) and 16 s (180 k-points) on 16 vCPUs (AMD EPYC).", "r²SCAN relaxation (9 atoms, 243 k-points, 5 steps): 17 s on 4 vCPUs (AMD EPYC).", "r²SCAN relaxation (9 atoms, 588 k-points, 5 steps): 11 s on 16 vCPUs (AMD EPYC).", "r²SCAN single point with band energies (9 atoms, 360 k-points, bands at 120 k-points): 11 s on 16 vCPUs (AMD EPYC).", "r²SCAN single point with density of states (9 atoms, 112 k-points, 896-point k-mesh for the density of states): 30 s on 4 vCPUs (Intel Xeon).", "r²SCAN+SOC single point with density of states (9 atoms, 112 k-points, 896-point k-mesh for the density of states): 14 s on 16 vCPUs (AMD EPYC).", "Together these used 45 vCPU-minutes."]}}